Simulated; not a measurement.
{"formula": "C5H8ClN3", "space_group": "C2/m", "property": "band gap", "method": {"name": "HSE06, without phonons or spin–orbit coupling, but for the values that name the coupling", "program": "dft", "known_error": ""}, "notes": ["Coordinates of k are in the reciprocal axes of the conventional cell."], "structure": {"cell": {"a": 10.729, "b": 9.035, "c": 6.634, "beta": 96.8}, "sites": [["C", "4i", 0.2082, 0, 0.349], ["C", "8j", 0.0171, 0.1326, 0.2577], ["C", "8j", 0.1458, 0.1339, 0.3191], ["H", "4i", 0.1398, 0, 0.8083], ["H", "4i", 0.3083, 0, 0.3968], ["H", "8j", 0.0032, 0.3498, 0.7986], ["H", "8j", 0.1374, 0.2501, 0.857], ["H", "8j", 0.1927, 0.2396, 0.3398], ["N", "4i", 0.0429, 0, 0.7687], ["N", "8j", 0.0523, 0.2566, 0.7736], ["Cl", "4i", 0.331, 0, 0.8763]], "relaxed_in": "r²SCAN+rVV10", "starting_structure": "a measured one from the Crystallography Open Database"}, "values": {"band_gap_eV": 3.72, "gap_type": "indirect", "valence_top_at": "Γ", "conduction_bottom_at": "zone-boundary point k = (1, 0, −0.5)", "least_direct_gap_eV": 3.84, "least_direct_gap_at": "zone-boundary point k = (0, 0, 0.5)", "band_gap_with_spin_orbit_eV": 3.72}, "ground_state": {"method": "r²SCAN+rVV10", "program": "dft", "energy_above_hull_meV_per_atom": 117, "band_gap_eV": 2.97, "magnetic_order": "none"}, "notes_on_the_results": {"notes": ["Spin–orbit coupling doesn't change the gap in r²SCAN on this structure, and so is taken not to change HSE06's."]}, "run_times": {"this_property": ["HSE06 single point (34 atoms, 32 k-points): 16 s on 16 vCPUs (AMD EPYC).", "r²SCAN single point (34 atoms, 30 k-points): 11 s on 4 vCPUs (AMD EPYC).", "r²SCAN single point (34 atoms, 120 k-points): 8 s on 16 vCPUs (AMD EPYC).", "r²SCAN single point with band energies, 3 runs (34 atoms, 30 k-points): from 8 s (bands at 15 k-points) to 11 s (bands at 75 k-points) on 16 vCPUs (AMD EPYC), summing to 28 s.", "r²SCAN+SOC single point with band energies (34 atoms, 30 k-points, with a search for the band edges over many further k-points): 13 s on 16 vCPUs (AMD EPYC).", "Together these used 18 vCPU-minutes.", "Of these, the runs added for a study of the band edges with spin–orbit coupling (methods run: r²SCAN, r²SCAN+SOC) used 14 vCPU-minutes.", "A calculation may also rest on runs that weren't added for it."]}}